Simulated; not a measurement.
{"formula": "Bi5Nb3O15", "space_group": "Pnc2", "property": "band gap under pressure", "method": {"name": "r²SCAN+rVV10, from cells of slightly less and more volume with the shape and atoms relaxed, at 0 K", "program": "dft", "known_error": "In our tests of r²SCAN on nine mostly stiff crystals without moments, the gap's dE/d ln V was on average 1.0 eV from the measured one and its dE/dP 7 meV per GPa, though a soft crystal's error per GPa can be many times that."}, "notes": ["The slopes leave out spin–orbit coupling, which can change them.", "The remaining notes are on the crystal's structure and ground state.", "The gap in r²SCAN+rVV10 is typically 20 to 30% too narrow, by our tests."], "caution": "Some of these results are doubtful; see the notes after them.", "structure": {"cell": {"a": 21.428, "b": 5.459, "c": 5.53}, "sites": [["Bi", "2a", 0, 0, 0], ["Bi", "4c", 0.257, 0.0097, 0.0581], ["Bi", "4c", 0.3765, 0.5206, 0.0155], ["Nb", "2b", 0.5, 0, 0.0751], ["Nb", "4c", 0.1093, 0.0004, 0.5808], ["O", "2a", 0, 0, 0.6177], ["O", "4c", 0.0904, 0.771, 0.8681], ["O", "4c", 0.0885, 0.2445, 0.853], ["O", "4c", 0.1919, 0.0082, 0.5864], ["O", "4c", 0.3063, 0.7496, 0.3251], ["O", "4c", 0.3084, 0.2444, 0.3134], ["O", "4c", 0.4117, 0.5922, 0.6356], ["O", "4c", 0.4804, 0.2458, 0.3635]], "relaxed_in": "r²SCAN+rVV10", "starting_structure": "a calculated one from the Materials Project"}, "values": {"gap_slope_with_pressure_meV_per_GPa": null, "gap_slope_with_log_volume_eV": null, "least_direct_gap_slope_with_log_volume_eV": null, "hydrostatic_bulk_modulus_GPa": null}, "ground_state": {"method": "r²SCAN+rVV10", "program": "dft", "energy_above_hull_meV_per_atom": 14, "band_gap_eV": 1.72, "band_gap_with_spin_orbit_eV": 1.81, "magnetic_order": "none"}, "notes_on_the_results": {"notes": ["Under pressure the structure rearranges, with atoms moving by up to 0.19 Å, so the numbers that follow may be far off, and don't count as results. With 2% less and more volume (steps of 0.02 in ln V), and the shape and atoms relaxed, the pressure changes by +1.42 and −1.54 GPa, which is a bulk modulus of 74.0 GPa. Each 1% of volume changes a by 0.50%, b by 0.19% and c by 0.31%. The r²SCAN+rVV10 gap changes by −163 meV when squeezed and by +116 meV when stretched. Those make no single slope. The squeezed side alone gives a dE/d ln V of 8.13 eV and the stretched side 5.78, and neither counts as a result. The least direct gap changes by −152 meV when squeezed and by +116 meV when stretched. Those make no single slope. The squeezed side alone gives a dE/d ln V of 7.58 eV and the stretched side 5.78, and neither counts as a result.", "A small strain leads to a lower energy, so the structure may be unstable, and these results are for it with its symmetry kept."]}, "run_times": {"this_property": ["r²SCAN+rVV10 relaxation in a fixed cell, 8 runs (46 atoms, 64 k-points): from 1.7 min (4 steps) to 20 min (9 steps) on 16 vCPUs, summing to 49 min.", "r²SCAN+rVV10 single point with band energies, 3 runs (46 atoms, bands at 25 k-points): from 21 s (18 k-points) to 29 s (16 k-points) on 16 vCPUs (AMD EPYC), summing to 78 s.", "Together these used 13 vCPU-hours."]}}